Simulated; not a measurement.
{"formula": "TiSnO4", "space_group": "Cmmm", "property": "pair of antisites", "of": {"defect": "Sn and Ti on each other's sites", "charge": 0}, "method": {"name": "r²SCAN supercell, relaxed in a fixed cell", "program": "dft", "known_error": "It wasn't checked against measurement; in seven tests a larger cell changed it by up to 0.34 eV, and may change it by more where the two atoms aren't neighbours or leave their sites."}, "notes": ["Two nearby atoms of unlike elements, from among Sn and Ti, were exchanged in a supercell of 96 atoms that repeats every 11.2 Å, and all atoms were relaxed in the fixed cell.", "Only the neutral defect was calculated, though in a crystal with a gap a charged one may cost less.", "The values leave out spin–orbit coupling.", "The remaining notes are on the crystal's structure and ground state.", "The gap in r²SCAN is typically 20 to 30% too narrow, by our tests."], "values": {"energy_to_exchange_two_nearby_atoms_eV": 0.25}, "structure": {"cell": {"a": 6.619, "b": 6.643, "c": 3.071}, "sites": [["Ti", "2a", 0, 0, 0], ["Sn", "2c", 0.5, 0, 0.5], ["O", "4g", 0.2969, 0, 0], ["O", "4j", 0, 0.1871, 0.5]], "relaxed_in": "r²SCAN", "starting_structure": "a calculated one from the Materials Project"}, "ground_state": {"method": "r²SCAN", "program": "dft", "energy_above_hull_meV_per_atom": 25, "magnetic_order": "none"}, "notes_on_the_results": {"notes": ["The cheapest pair is Sn–Ti (3.65 Å), whose exchange takes 0.25 eV.", "The mean distance to the atoms that were nearest to each site goes from 2.05 to 1.97 Å with Ti on Sn's site (6 O) and from 1.97 to 2.05 Å with Sn on Ti's site (6 O).", "The crystal's gap in r²SCAN is 2.21 eV, and the swap leaves no level deep in it, and no free electrons or holes.", "The swap is set against the supercell relaxed without it, which lies 0.07 eV under the undistorted crystal. A learned potential (PET-OMat) gave DFT its first guesses, and found no other low minimum by pushing the atoms around this pair, leaving aside any in which it goes back. Also relaxed: Sn–Ti (3.66 Å), 0.01 eV higher."]}, "run_times": {"this_property": ["The learned potential PET-OMat, relaxations of a supercell with an antisite pair (96 atoms, 2 defect positions): 63 s on 16 vCPUs (Intel Xeon).", "r²SCAN relaxation in a fixed cell, 3 runs (96 atoms, 4 k-points): from 38 s (7 steps) to 64 s (9 steps) on 16 vCPUs (AMD EPYC), summing to 2.5 min.", "r²SCAN single point, 7 runs (96 atoms): from 29 s (4 k-points, spin-polarised) to 57 s (16 k-points) on 16 vCPUs (AMD EPYC), summing to 4.7 min.", "r²SCAN single point, 2 runs (6 atoms): 5 s (64 k-points) and 6 s (256 k-points) on 4 vCPUs (AMD EPYC).", "Together these used 2.2 vCPU-hours.", "Its runs, timed or not, include those on the perfect crystal."]}}